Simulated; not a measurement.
{"formula": "C10H21NO7Zn", "space_group": "P-1", "property": "Bader charges", "method": {"name": "r²SCAN+rVV10, with Bader's analysis of the density", "program": "our DFT code", "known_error": "In our tests on over 100 crystals, our DFT code's and VASP's mean charges of an element differed by 0.01 e in the median, and by about 0.3 e at most, in perchlorates, where our DFT code's match a calculation with all the electrons."}, "notes": ["Sites are numbered by element in the order of the structure's list, and are given only where an element's atoms differ by 0.05 e or more.", "A Bader charge is not an oxidation state: in a salt it's usually smaller, and in an alloy it also counts how the atoms share the space.", "Our own script averages the atoms' charges, and gives any maximum of the density on a bond between two like atoms of a non-metal or metalloid to those atoms.", "The remaining notes are on the crystal's structure and ground state.", "In a crystal of molecules, the gap in r²SCAN+rVV10 was typically 35 to 45% narrower than by G₀W₀ in our tests."], "structure": {"cell": {"a": 5.983, "b": 10.358, "c": 10.938, "alpha": 73.17, "beta": 77.8, "gamma": 84.89}, "sites": [["N", "2i", 0.0265, 0.168, 0.1636], ["H", "2i", 0.061, 0.4474, 0.6962], ["H", "2i", 0.1142, 0.5913, 0.4002], ["H", "2i", 0.0633, 0.9546, 0.1879], ["H", "2i", 0.0856, 0.6059, 0.0368], ["H", "2i", 0.1436, 0.9897, 0.6936], ["H", "2i", 0.1124, 0.6985, 0.2436], ["H", "2i", 0.1525, 0.1712, 0.8932], ["H", "2i", 0.1674, 0.9071, 0.4066], ["H", "2i", 0.1872, 0.8446, 0.9674], ["H", "2i", 0.2395, 0.3129, 0.0246], ["H", "2i", 0.2718, 0.0266, -0.0057], ["H", "2i", 0.3014, 0.5282, 0.8238], ["H", "2i", 0.2332, 0.2636, 0.5404], ["H", "2i", 0.3246, 0.8308, 0.8106], ["H", "2i", 0.3292, 0.1289, 0.4074], ["H", "2i", 0.3761, 0.0007, 0.2789], ["H", "2i", 0.3797, 0.617, 0.9627], ["H", "2i", 0.3821, 0.1758, 0.1161], ["H", "2i", 0.4206, 0.2461, 0.6506], ["H", "2i", 0.3836, 0.405, 0.5416], ["H", "2i", 0.4888, 0.7387, 0.1594], ["Zn", "2i", 0.0047, 0.2847, 0.2937], ["C", "2i", 0.0274, 0.027, 0.2458], ["C", "2i", 0.1021, 0.593, 0.3012], ["C", "2i", 0.1826, 0.7958, 0.8916], ["C", "2i", 0.2009, 0.0041, 0.3336], ["C", "2i", 0.206, 0.6438, 0.9452], ["C", "2i", 0.2393, 0.2033, 0.0652], ["C", "2i", 0.2812, 0.136, 0.9549], ["C", "2i", 0.3026, 0.5124, 0.2502], ["C", "2i", 0.4071, 0.7392, 0.5427], ["C", "2i", 0.3934, 0.2969, 0.5519], ["O", "2i", 0.1607, 0.5809, 0.8532], ["O", "2i", 0.1741, 0.1098, 0.3959], ["O", "2i", 0.2246, 0.6732, 0.5655], ["O", "2i", 0.2811, 0.3918, 0.2507], ["O", "2i", 0.4191, 0.8323, 0.5924], ["O", "2i", 0.5045, 0.1627, 0.8793], ["O", "2i", 0.4941, 0.568, 0.2101]], "relaxed_in": "r²SCAN+rVV10", "starting_structure": "a measured one from the Crystallography Open Database"}, "values": {"mean_charges_e": {"N": -1.11, "H": 0.13, "Zn": 1.36, "C": 0.57, "O": -1.24}, "charges_of_unlike_sites_e": {"H1": 0.06, "H2": 0.09, "H3": 0.02, "H4": 0.04, "H5": 0.06, "H6": 0.03, "H7": -0.01, "H8": 0.06, "H9": 0.02, "H10": 0.04, "H11": 0.04, "H12": 0.65, "H13": 0.04, "H14": 0.06, "H15": 0.65, "H16": 0.03, "H17": 0.05, "H18": 0.04, "H19": 0.07, "H20": 0.05, "H21": 0.62, "C1": 0.31, "C2": -0.06, "C3": 0.31, "C4": 0.5, "C5": 0.49, "C6": 0.31, "C7": 0.53, "C8": 1.69, "C9": 1.69, "C10": -0.05, "O1": -1.21, "O2": -1.2, "O3": -1.26, "O4": -1.27, "O5": -1.27, "O6": -1.19, "O7": -1.27}, "mean_basin_volumes_Å3": {"N": 8.5, "H": 5.5, "Zn": 9.8, "C": 7.5, "O": 15.4}}, "ground_state": {"method": "r²SCAN+rVV10", "program": "our DFT code", "energy_above_hull_meV_per_atom": 129, "magnetic_order": "none"}, "notes_on_the_results": {"notes": ["The remaining notes are on the crystal's structure and ground state.", "Its volume ends 7% smaller than in the measured structure from which it began. The calculation leaves out thermal and zero-point expansion."]}, "run_times": {"this_property": ["Our DFT code, r²SCAN+rVV10 single point with Bader charges (80 atoms, 72 k-points): 73 s on 16 vCPUs (Intel Xeon)."]}}